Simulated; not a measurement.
{"formula": "Rh3IrIn4", "space_group": "P4/mmm", "property": "electric field gradients and quadrupole couplings", "method": {"name": "r²SCAN", "program": "dft", "known_error": "These runs use's own PAW data, which differ from the ground state's."}, "notes": ["The gradients are for atoms at rest. Vzz is the tensor's principal value of largest size. A coupling is the size of eQVzz/h, for the isotope's tabulated quadrupole moment Q (Stone, IAEA, INDC(NDS)-0833, 2021). A site's number counts its element's sites in the structure's order.", "Spin–orbit coupling is left out, which can move the gradients at and beside Ir and In. In our tests it moved some heavy elements' by next to nothing, and Bi's in Bi₂Se₃ by over half."], "structure": {"cell": {"a": 3.126, "c": 13.527}, "sites": [["Rh", "1a", 0, 0, 0], ["Rh", "2g", 0, 0, 0.2474], ["Ir", "1b", 0, 0, 0.5], ["In", "2h", 0.5, 0.5, 0.124], ["In", "2h", 0.5, 0.5, 0.3725]], "relaxed_in": "r²SCAN", "starting_structure": "a calculated one from the Alexandria database"}, "values": {"sites": {"Rh1": {"Vzz_1e21_V_per_m2": 2.04, "asymmetry": 0.0}, "Rh2": {"Vzz_1e21_V_per_m2": 2.84, "asymmetry": 0.0}, "Ir": {"Vzz_1e21_V_per_m2": 5.21, "asymmetry": 0.0, "Vzz_axis": "along c", "isotope": "191Ir", "quadrupole_coupling_size_MHz": 103, "highest_NQR_line_MHz": 51.4}, "In1": {"Vzz_1e21_V_per_m2": -2.01, "asymmetry": 0.0, "isotope": "115In", "quadrupole_coupling_size_MHz": 37.6, "highest_NQR_line_MHz": 6.26}, "In2": {"Vzz_1e21_V_per_m2": -2.56, "asymmetry": 0.0, "isotope": "115In", "quadrupole_coupling_size_MHz": 47.7, "highest_NQR_line_MHz": 7.95}}}, "ground_state": {"method": "r²SCAN", "program": "dft", "energy_above_hull_meV_per_atom": 19, "magnetic_order": "none"}, "notes_on_the_results": {"notes": ["By Löwdin's projections in the DFT code, Ir's d orbitals hold 8.25 electrons, and dxy + dx²−y² − (dxz + dyz)/2 − dz² is −0.11, with z along the axis of Vzz. These counts move charge from anions to cations, so they compare only between sites with like neighbours, and to about 0.03 electron. A positive imbalance makes Vzz more positive, but uneven p orbitals, which aren't counted, often outweigh it.", "The gradient at Ir is less sure than the known error says.", "At Rh1, Rh2, In1 and In2, a coarser mesh of k-points may change the gradient by up to a quarter, or by 0.04 × 10²¹ V/m² where it is small."]}, "run_times": {"this_property": ["r²SCAN single point with electric field gradients (8 atoms, 2,888 k-points): 47 s on 4 vCPUs (Intel Xeon).", "r²SCAN single point with electric field gradients on a coarser k-mesh as a check (8 atoms, 1,350 k-points): 47 s on 4 vCPUs (Intel Xeon).", "r²SCAN single point (8 atoms, 676 k-points): 26 s on 4 vCPUs (AMD EPYC).", "Together these used 8.0 vCPU-minutes."]}}